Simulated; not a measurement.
{"formula": "C4H4BrN2O3Rb", "space_group": "P2_1/c", "property": "spin–orbit splittings at the band edges", "method": {"name": "r²SCAN with spin–orbit coupling", "program": "dft", "known_error": "In our tests on 11 semiconductors with no atom heavier than tellurium, r²SCAN's split-off energies were typically 5% under the measured ones (in Carrier and Wei, arXiv:cond-mat/0403409), while its gaps are usually too narrow, and its spin splittings have had only one test against measurement (Sakano et al., arXiv:1205.3005)."}, "notes": ["The bands, and so the gap, were made self-consistent with spin–orbit coupling, with no atom moved.", "The crystal has an inversion, which with time reversal keeps every level twofold, so no band's spins are split.", "Coordinates of k are in the reciprocal axes of the conventional cell.", "The remaining notes are on the crystal's structure and ground state.", "The gap in r²SCAN+rVV10 is typically 20 to 30% too narrow, by our tests."], "values": {"r²SCAN_gap_without_the_coupling_eV": 3.52, "r²SCAN_gap_with_the_coupling_eV": 3.44, "valence_top_at": "zone-boundary point k = (0.5, 0, 0)", "conduction_bottom_at": "Γ", "valence_spin_splitting_meV": 0, "valence_spin_splitting_coefficient_α_eV_Å": 0, "conduction_spin_splitting_meV": 0, "conduction_spin_splitting_coefficient_α_eV_Å": 0}, "structure": {"cell": {"a": 8.805, "b": 8.785, "c": 13.134, "beta": 130.74}, "sites": [["Rb", "4e", 0.1536, 0.1094, 0.3722], ["C", "4e", 0.2254, 0.6398, 0.6629], ["C", "4e", 0.3313, 0.5108, 0.5541], ["C", "4e", 0.34, 0.7231, 0.1792], ["C", "4e", 0.3979, 0.7174, 0.0946], ["O", "4e", 0.1326, 0.634, 0.7023], ["O", "4e", 0.3535, 0.1094, 0.0171], ["O", "4e", 0.4578, 0.6022, 0.0789], ["N", "4e", 0.2416, 0.5138, 0.6084], ["N", "4e", 0.3923, 0.6466, 0.5407], ["H", "4e", 0.1892, 0.0897, 0.1125], ["H", "4e", 0.2645, 0.6179, 0.1681], ["H", "4e", 0.4826, 0.7282, 0.2837], ["H", "4e", 0.4675, 0.6395, 0.5054], ["Br", "4e", 0.1207, 0.1736, 0.6366]], "relaxed_in": "r²SCAN+rVV10", "starting_structure": "a measured one from the Crystallography Open Database"}, "ground_state": {"method": "r²SCAN+rVV10", "program": "dft", "energy_above_hull_meV_per_atom": 83, "magnetic_order": "none"}, "notes_on_the_results": {"notes": ["Without the coupling, neither edge is a threefold level that lies clear of the other bands, so no split-off energy is given."]}, "run_times": {"this_property": ["r²SCAN single point, 2 runs (60 atoms): 11 s (16 k-points) and 28 s (54 k-points) on 16 vCPUs (AMD EPYC).", "r²SCAN single point with band energies, 2 runs (60 atoms, 16 k-points): 20 s (bands at 30 k-points) and 25 s (bands at 63 k-points) on 16 vCPUs (AMD EPYC).", "r²SCAN+SOC single point with band energies (60 atoms, 16 k-points, with a search for the band edges over many further k-points): 40 s on 16 vCPUs (AMD EPYC).", "Together these used 33 vCPU-minutes."]}}